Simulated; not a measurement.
{"formula": "Sn(SeO3)2", "space_group": "P2_1/c", "property": "vacancy", "of": {"defect": "Sn vacancy", "charge": 0}, "method": {"name": "r²SCAN supercell, relaxed in a fixed cell", "program": "dft", "known_error": "In 25 pure metals the vacancy's energy was 0.3 eV from the measured one on average and up to 1.1 eV off, and five vacancies other than O's in compounds with a gap were 0.2 to 1.1 eV too low; no alloy or metallic compound was checked, and of magnetic compounds only two oxides, whose O vacancies were 0.3 and 0.9 eV too high."}, "notes": ["Only the neutral defect was calculated, though in a crystal with a gap a charged one may cost less.", "The values leave out spin–orbit coupling.", "The remaining notes are on the crystal's structure and ground state.", "The gap in r²SCAN is typically 20 to 30% too narrow, by our tests."], "caution": "Some of these results are doubtful; see the notes after them.", "values": {"formation_energy_with_its_atom_put_in_its_element_eV": null, "element_as": null, "change_of_net_moment_muB": null}, "structure": {"cell": {"a": 4.811, "b": 8.594, "c": 7.036, "beta": 111.43}, "sites": [["Sn", "2a", 0, 0, 0], ["Se", "4e", 0.3616, 0.1509, 0.6883], ["O", "4e", 0.0827, 0.0646, 0.7433], ["O", "4e", 0.2782, 0.1567, 0.1984], ["O", "4e", 0.3493, 0.6538, 0.5794]], "relaxed_in": "r²SCAN", "starting_structure": "a calculated one from the Materials Project"}, "ground_state": {"method": "r²SCAN", "program": "dft", "energy_above_hull_meV_per_atom": 0, "magnetic_order": "none"}, "notes_on_the_results": {"notes": ["Those differ slightly, which adds to the error of any difference between the runs, and can by itself fail a check.", "Its energy isn't settled. With the atom put back, the supercell doesn't return to the crystal's state, but stays 1.17 eV above it. In a supercell of 108 atoms that repeats every 12.9 Å, the calculation gave 9.23 eV for the vacancy, against grey Sn (space group Fd-3m). Relaxed again without the vacancy, the supercell stays 1.17 eV above the undistorted crystal, so the vacancy is set against the undistorted one, with only 0.05 eV taken off for that. A lone vacancy's energy in this crystal may be very different, so nothing here counts as a value. A learned potential (PET-OMat) gave DFT its first guess. Nine further starting structures for DFT had a new bond or two between the vacancy's anions, or one anion moved into the empty site. Those gave no clearly lower form."]}, "run_times": {"this_property": ["The learned potential PET-OMat, relaxations of a supercell with a vacancy (107 atoms, 1 defect position): 5.8 min on 16 vCPUs (AMD EPYC).", "r²SCAN relaxation in a fixed cell, 17 runs (4 k-points): from 77 s (107 atoms, 13 steps) to 13 min (107 atoms, spin-polarised, 41 steps) on 16 vCPUs (Intel Xeon), summing to 71 min.", "r²SCAN single point, 29 runs: from 34 s to 3.4 min (both of those: 107 atoms, 4 k-points, spin-polarised) on 16 vCPUs (Intel Xeon), summing to 42 min.", "r²SCAN single point, 2 runs (18 atoms): 13 s (24 k-points) and 20 s (72 k-points) on 4 vCPUs (Intel Xeon).", "r²SCAN single point, 2 runs (107 atoms, 4 k-points, spin-polarised): 5.7 to 10 min each on 16 vCPUs (Intel Xeon).", "Together these used 36 vCPU-hours.", "Its runs, timed or not, include those on the perfect crystal, but not any shared ones behind its element's energy."]}}